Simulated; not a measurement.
{"property": "core-level binding energies and their shifts (XPS)", "surface": "bare Cu(100)", "species": "C2H4 (ethylene), adsorbed whole. 2 of its C are each bonded to 1 Cu of the surface.", "structure_from": "r²SCAN+rVV10 in our DFT code relaxed it, after a search with a learned potential. It's the lowest structure found in which the adsorbate stays whole, and its reactions, which may lead lower, weren't searched for. In that functional it lies at -0.77 eV from the clean slab and the free adsorbate.", "slab": "The slab was cut from the bulk crystal, with 4 atomic layers. The lowest 2 are held at the bulk's places. Here its cell has 64 Cu, 2 C and 4 H in all, on 1.01 nm², which makes 0.99 of the added species per nm².", "definition": "A binding energy is the energy that takes one electron out of that atom's core shell, with the other electrons relaxed and the nuclei held, as in the main line of an X-ray photoelectron spectrum (XPS). It counts from the Fermi level. For a shift from a gas, the clean face's work function is added. A shift is this line less the other, so that a positive one is a higher binding energy. Its initial-state part is the change in the depth of the shell's Kohn–Sham level without a hole, and its final-state part is the rest, which is negative where the hole is better screened. Satellites, multiplets and vibrations are left out.", "method": "Plane-wave PAW DFT in VASP 6.6.1, in r²SCAN, RPBE and PBEsol, all on that one structure, with a cutoff of 450 eV, real-space projectors, Gaussian smearing of 0.15 eV, a shifted 4×4 mesh, and the Coulomb kernel cut off across the vacuum. The PAW files are Cu, C and H. Each energy is the difference of two self-consistent total energies, with and without the hole (ΔSCF). The hole is spherical and has no spin, and the rest of the core is frozen. The runs have no spin. The electron goes to the Fermi level. Our own classical correction, for a charge and its mirror image with the calculated dipole, takes out the repulsion of the hole's periodic images. Charges are Bader's, from critic2, and count the hole's own. They're only a rough guide to a shift, since a hole makes its atom's basin swell, and the border between two atoms of one element moves easily. So a species' gain of Bader electrons overstates what the hole draws from the slab, most of all where its atom is bonded to the surface. A bond here is a distance within about 0.4 Å of the sum of two covalent radii.", "scale": "The calculation gives only differences, so each functional is made to match one measured line of each element, which no shift depends on: C 1s at 290.84 eV in CH4 gas (as given by Wang and Chong, 2025); Cu 2p3/2 at 932.7 eV from the Fermi level in copper (as given by the X-Ray Data Booklet).", "known_errors": "Our lab check was on faces of metals, clean and with atoms or small molecules. r²SCAN missed 19 measured shifts of the substrate's own top atoms by 0.07 eV on average, or 20% of their mean size (RPBE by 0.06 eV and PBEsol by 0.06 eV), and by 0.1 at most, and had the right sign in 15 of the 15 of 0.2 eV or more. It missed 34 binding energies by 0.20 eV on average, or 0.05% (RPBE by 0.26 eV and PBEsol by 0.27 eV), and by 0.7 at most. In a change of those from one species or surface to another it missed by 0.29 eV, or 23% of the changes' mean size. That met our own marks. On the molecules by which we chose the PAW files, r²SCAN's shifts differed on average from those of all-electron PySCF, whose whole core relaxes, by 0.05 eV for C (1%; 10 molecules; 0.03 eV in the final-state part alone) and 0.09 eV for Cu (16%; 3 molecules; 0.10 eV in the final-state part alone). In tests on Al, Cu or Ru, a line moved by 0.02 eV on average and 0.07 at most with the holes twice as far apart, at the same coverage (6 holes, in PBEsol); by 0.01 eV on average and 0.02 at most with a finer k-mesh (6 holes, in PBEsol); by 0.04 eV on average and 0.14 at most with a cutoff of 600 eV and exact projectors (6 holes, in r²SCAN). At the top of a tall species the holes' distance moved one by 0.11 eV. No thicker slab of a metal was tested. No shift of a surface species from a free molecule was checked against measurements, and such a one also has the error of the face's vacuum level. The lines are for this coverage, and include the field of the species in the other cells. In three PBEsol tests outside metals, a quarter of the coverage moved a line by 0.14 to 0.37 eV, or 14 to 27% of the species' change to the vacuum level. A line also depends on its structure: bonds 0.02 Å shorter moved one molecule's Hf 4f by 0.22 eV.", "substrate": {"about": "Its own lines are of a hole in a supercell of 64 atoms of the bulk crystal, at the slab's calculated lattice. The scales' crystals have lattices of their own, so even a pure metal's line can differ a little from the one that sets its scale.", "binding_energy_eV": {"Cu 2p3/2": {"r²SCAN": 932.8, "RPBE": 932.81, "PBEsol": 932.81}}, "clean_face's_work_function_eV": {"r²SCAN": 4.59, "RPBE": 4.37, "PBEsol": 4.68}, "work_function_with_the_species_in_r²SCAN_eV": 4.1}, "lines": [{"line": "C 1s", "atom": "C1", "which_is": "C in C2H4, bonded to 2 H and C, and to Cu of the surface", "atoms_like_it_with_itself": 2, "bond_lengths_ang": {"H": [1.09, 1.09], "C": [1.37], "surface Cu": [2.18]}, "height_over_the_clean_face's_outermost_heavy_atom_ang": 2.3, "binding_energy_eV": {"r²SCAN": 284.08, "RPBE": 284.06, "PBEsol": 284.1}, "shifts": [{"from": "free C2H4's C bonded to 2 H and C", "eV": {"r²SCAN": -2.17, "RPBE": -2.37, "PBEsol": -2.15}, "initial-state_part_in_r²SCAN_eV": 1.55, "final-state_part_in_r²SCAN_eV": -3.72}], "in_r²SCAN": {"bader_charge_without_and_with_the_hole_e": [-0.26, -1.28], "species'_gain_of_bader_electrons_with_the_hole": 0.8, "correction_for_the_hole's_images_already_included_eV": -0.01}}, {"line": "Cu 2p3/2", "atom": "Cu2", "which_is": "surface Cu bonded to 8 Cu, and to 2 C of the species", "atoms_like_it_with_itself": 1, "bond_lengths_ang": {"Cu": "2.56 to 2.59", "species C": [2.18, 2.18]}, "height_over_the_clean_face's_outermost_heavy_atom_ang": 0.2, "binding_energy_eV": {"r²SCAN": 932.89, "RPBE": 932.88, "PBEsol": 932.88}, "shifts": [{"from": "the substrate's own line", "eV": {"r²SCAN": 0.08, "RPBE": 0.07, "PBEsol": 0.07}, "initial-state_part_in_r²SCAN_eV": 0.06, "final-state_part_in_r²SCAN_eV": 0.02}], "in_r²SCAN": {"bader_charge_without_and_with_the_hole_e": [0.16, 0.62], "correction_for_the_hole's_images_already_included_eV": 0.0}}], "agreement_of_the_functionals": {"shifts_whose_sign_they_agree_on": 1, "shifts_whose_sign_they_disagree_on": 0, "other_shifts_within_0.1_eV_of_zero_in_one_or_more": 1, "their_mean_span": "0.12 eV, or 11% of the shifts' mean size"}, "clean_face's_top_atoms'_binding_energies_in_r²SCAN_eV": ["Cu bonded to 8 Cu, 0.0 Å deep: 932.43", "Cu bonded to 12 Cu, 1.7 Å deep: 932.76"], "structure": {"about": "In Å, with z along the outward normal. The atoms with lines are numbered, and the rest of the species and the slab's nearest atoms follow.", "cell_ang": [[10.07, 0.0, 0.0], [0.0, 10.07, 0.0], [0.0, 0.0, 18.0]], "atoms": ["C1 0.00 0.00 0.00", "Cu2 0.48 0.48 -2.07", "C 0.97 0.96 0.00", "H 0.72 2.01 0.12", "H 2.02 0.70 0.12", "H 0.25 -1.05 0.12", "H -1.05 0.26 0.12", "Cu 0.49 3.03 -2.28", "Cu 0.47 -2.07 -2.28", "Cu 3.03 0.49 -2.28", "Cu -2.07 0.48 -2.28", "Cu -0.76 -0.76 -3.98", "Cu -0.76 1.73 -3.98", "Cu 1.72 -0.76 -3.98", "Cu 1.72 1.73 -3.98", "Cu 3.01 3.01 -2.29", "Cu -2.05 -2.04 -2.29", "Cu 3.00 -2.03 -2.28", "Cu -2.04 3.00 -2.28"]}, "run_times": ["the ground state of a slab in VASP, in PBEsol and then RPBE and then r²SCAN (70 atoms): 1,442 s on 16 vCPUs (Intel Xeon).", "a core hole of a slab in VASP, in PBEsol and then RPBE and then r²SCAN, 2 runs (70 atoms): 1,586 to 1,750 s each on 16 vCPUs (AMD EPYC)."]}